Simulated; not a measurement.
{"formula": "Sr3CuSb2O9", "space_group": "C2/m", "property": "Mössbauer parameters", "of": {"nucleus": "121Sb"}, "method": {"name": "r²SCAN", "program": "dft", "known_error": "In our tests its isomer shifts missed 16 measured ones by 0.5 mm/s on average, and its quadrupole couplings missed 83 measured ones of various elements, three of them Sb's, by 10% in the median."}, "notes": ["The parameters are for atoms at rest. Velocities are for the γ ray of 37.13 keV. They are calculated without the U, on the structure and in the magnetic order that r²SCAN+U gave. The coupling is eQVzz, for the ground level's tabulated quadrupole moment Q of −543 mb (Stone, IAEA, INDC(NDS)-0833, 2021).", "The hyperfine field rests on the calculated magnetic order, leaves out its orbital and dipolar parts, and isn't given as a value. At Sb in Pd₂MnSb it was 15% too large (Phys. Rev. C 13, OSTI 7362589).", "The isomer shift is against InSb, from the density at the nucleus by a straight line that is fitted to the measured shifts of 16 sites. In our tests that line put InSb itself at +0.47 mm/s, and not at zero. How well it ranks similar crystals hasn't been tested.", "Spin–orbit coupling is left out, which can move the gradients at and beside Sb. In our tests it moved some heavy elements' by next to nothing, and Bi's in Bi₂Se₃ by over half.", "The gradients are those of the magnetic state, whose order, uneven filling of the orbitals or slight distortion can give a site a gradient or an asymmetry that the structure's symmetry forbids.", "The remaining notes are on the crystal's structure and ground state.", "In our tests on ten oxides and oxychlorides of divalent Cu, the gap in r²SCAN with a U missed measured ones by 0.4 eV on average, and was from 1.0 too narrow to 0.4 too wide.", "r²SCAN+U can choose the wrong magnetic order, or give one to a crystal that really has none.", "With a U, an order of the d orbitals can distort a crystal far more than it really does."], "caution": "The crystal's structure or ground state is in some doubt; see the notes after the results.", "structure": {"cell": {"a": 9.707, "b": 5.688, "c": 6.965, "beta": 92.54}, "sites": [["Sr", "2a", 0, 0, 0], ["Sr", "4i", 0.3363, 0, 0.3459], ["Cu", "2c", 0, 0, 0.5], ["Sb", "4i", 0.3259, 0, 0.8267], ["O", "2b", 0, 0.5, 0], ["O", "4e", 0.25, 0.25, 0], ["O", "4i", 0.1458, 0, 0.6951], ["O", "8j", 0.1029, 0.2567, 0.3334]], "relaxed_in": "r²SCAN+U (U = 3 eV on Cu)", "starting_structure": "a calculated one from the Alexandria database"}, "values": {"sites": {"Sb": {"isomer_shift_mm_per_s": 8.01, "quadrupole_coupling_mm_per_s": -2.35, "Vzz_1e21_V_per_m2": 5.35, "asymmetry": 0.69, "Vzz_axis": "at 67° to its shortest bond (to O)", "contact_hyperfine_field_T": null}}}, "ground_state": {"method": "r²SCAN+U", "program": "dft", "energy_above_hull_meV_per_atom": 43, "magnetic_order": "antiferromagnetic"}, "notes_on_the_results": {"notes": ["At Sb the calculation gives a contact hyperfine field of size 5.5 T.", "By Löwdin's projections, Sb's valence shell holds 0.92 s and 1.78 p electrons, of which the p orbital along the axis of Vzz holds 0.59 electrons, and the two across it 0.60 each on average. These counts move charge from anions to cations, so they compare only between sites with like neighbours, and to about 0.03 electron. In our tests an imbalance of under 0.2 electron followed the gradient poorly. In a few test crystals an s electron was worth about −19 mm/s of shift, and a p electron +1.", "The remaining notes are on the crystal's structure and ground state.", "The crystal's relaxation began in space group P-3m1 with 15 atoms in the primitive cell, and didn't keep that symmetry.", "The electrons with a U may settle in several states, and this is the lowest that a search found in this cell."]}, "run_times": {"this_property": ["r²SCAN single point, 3 runs (30 atoms, spin-polarised): from 25 s (24 k-points) to 62 s (120 k-points) on 16 vCPUs (AMD EPYC), summing to 2.3 min.", "r²SCAN single point with electric field gradients (30 atoms, 120 k-points, spin-polarised): 44 s on 16 vCPUs (AMD EPYC).", "Together these used 49 vCPU-minutes."]}}